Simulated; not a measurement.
{"formula": "Zn6GaAl5", "space_group": "Cmmm", "property": "optical response and colour of a metal", "method": {"name": "r²SCAN", "program": "dft", "known_error": "In our tests on 21 metals, its reflectance near 633 nm missed the measured one by 4 percentage points in the median, but by 19 to 28 in copper, TiN and AuAl₂, and in an earlier test by 38 in VN."}, "notes": ["The spectrum is that of independent particles, without local fields or spin–orbit coupling. The free electrons' damping isn't calculated, but taken as 0.1 eV. The transitions between bands are smeared by 0.1 eV, and their lifetimes, which would smooth peaks and dips, are left out.", "A reflectance is a flat surface's at normal incidence, and the colour is that of its mirror reflection in daylight. They and ε are means over polarisations. The film is free-standing and has that mean ε, and the sunlight is AM1.5G. The sphere is far smaller than the wavelength, and a value for a range is a mean over photon energy. The dip is the lowest clear local minimum from 390 to 750 nm, and its place is only rough.", "The lowest plasmon is taken as the first energy at which ε₁ rises through zero with an ε₂ under 2, or under 5 if that zero is sharp. The strongest peak of energy loss can lie far higher. Over 8 eV ε₁ often grazes zero, so the plasmon can be many eV wide, and another zero could have counted. Its energy hasn't been tested against measurement."], "values": {"unscreened_plasma_energy_of_free_electrons_eV": 10.96, "least_unscreened_plasma_energy_over_polarisations_eV": 10.5, "polarisation_of_plasmon_and_onset": "none, as they are those of the mean ε", "lowest_plasmon_eV": 14.28, "interband_onset_eV": null, "reflectance_percent": {"450 nm": 87, "550 nm": 79, "633 nm": 73, "650 nm": 72}, "permittivity_at_633_nm": {"ε1": -20, "ε2": 32}, "dip_in_reflectance": {"wavelength_nm": 650, "reflectance_percent": 72}, "interband_ε2": {"0.5 eV": 72, "0.75 eV": 32, "1 eV": 15, "1.25 eV": 9.5, "1.5 eV": 9.2, "2 eV": 33, "3 eV": 9.2, "5 eV": 1.3}, "plasmonic_quality_−ε1/ε2_at_633_nm": 0.61, "colour_CIELAB": {"L*": 91, "a*": -1, "b*": -6, "C*": 6}, "sunlight_absorbed_by_an_opaque_piece_percent": 12, "daylight_through_a_10_nm_film_percent": 8, "width_of_hyperbolic_range_eV": 0.0, "absorption_of_a_small_sphere_in_water_um2_per_um3": {"400 to 700 nm": 4.7, "700 to 1350 nm": 0.95}, "mean_interband_ε2_from_800_to_2500_nm": 22}, "structure": {"cell": {"a": 3.955, "b": 11.812, "c": 7.903}, "sites": [["Zn", "4k", 0, 0, 0.2542], ["Zn", "8n", 0, 0.332, 0.2518], ["Ga", "2b", 0.5, 0, 0], ["Al", "2c", 0.5, 0, 0.5], ["Al", "4i", 0, 0.1661, 0], ["Al", "4j", 0, 0.1667, 0.5]], "relaxed_in": "r²SCAN", "starting_structure": "a calculated one from the Alexandria database"}, "ground_state": {"method": "r²SCAN", "program": "dft", "energy_above_hull_meV_per_atom": 55, "magnetic_order": "none"}, "notes_on_the_results": {"notes": ["The free electrons' plasma energy is 10.96 eV (11.4 along a, 11.0 along b and 10.5 along c). With the transitions between bands, the lowest plasmon lies at 14.28 eV, where the mean ε₁ rises through zero and ε₂, with the free electrons' part, is 0.42.", "Up to 8 eV, the mean ε₂ of the transitions between bands has a local peak of 34 at 2.1 eV. It is already over 1 at 0.3 eV, the lowest energy that is looked at, so no onset is given. A clear window, in which it stays under 1 just above the plasmon, is looked for only where the plasmon lies under 5 eV.", "At 633 nm, depending on the polarisation, it reflects 74% along a, 74% along b and 71% along c, a contrast of 3 points.", "Between 0.5 and 5 eV, a small sphere of it in water absorbs with its most prominent peak at 1.84 eV, where its cross-section for each volume is 5.8 μm² per μm³ and ε is −16 + 22i for the polarisation that absorbs most. By 5 eV that cross-section has risen further, to 30. The sphere's plasmon needs ε₁ near −3.5 and a small ε₂.", "The remaining notes are on the crystal's structure and ground state.", "The crystal's relaxation began in space group P-1 with 12 atoms in the primitive cell, and ended within 0.03 Å of the higher symmetry of space group Cmmm."]}, "run_times": {"this_property": ["r²SCAN single point with independent-particle optics (12 atoms, 324 k-points, 162-point k-mesh for the optics, 111 bands, k·p interpolation between the k-points): 93 s on 16 vCPUs (AMD EPYC)."]}}